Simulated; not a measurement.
{"formula": "Ti5WGa4", "space_group": "P4/mmm", "property": "magnetic ground state among collinear orders", "method": {"name": "r²SCAN", "program": "dft", "known_error": "On metals with no moment on V to Ni or in an f shell in our tests, it told rightly whether a magnet has a net moment or is an antiferromagnet in 4 of 7, gave moments to 7 of 18 that have no magnetic order, and made weak magnets' moments several times too large. Its competing phases and elements may have used any of our builds. Put on one zero, their energies agreed within 0.13 meV per atom in nine of ten, but about one magnetic run in fifty ended in another state."}, "notes": ["The moments are spins alone, and a site's is that within a sphere whose radius is about 0.4 of its atom's shortest bond.", "A label such as Ti1 counts that element's sites, in the structure's order.", "The values with spin–orbit coupling rest on a further run, with no atom moved and the spins started along c. All the others leave it out.", "r²SCAN can give a metal moments that are too large, or that the real one lacks, and can choose the wrong order."], "caution": "Some of these results are doubtful; see the notes after them.", "values": {"magnetic_order": "ferrimagnetic", "kind_of_order_is_decided_in_this_method": true, "net_moment_μB_per_formula_unit": 0.95, "magnetisation_T": 0.07, "site_moments_μB": {"Ti1": -0.63, "Ti2": 0.68}, "spin_polarisation_at_fermi_level_percent": -11, "with_spin_orbit": {"sizes_of_spin_moments_μB": {"Ti": {"from": 0.01, "to": 0.66}}, "net_spin_moment_μB_per_formula_unit": 0.85}, "without_it_on_the_same_k_points": {"sizes_of_spin_moments_μB": {"Ti": {"from": 0.01, "to": 0.66}}, "net_spin_moment_μB_per_formula_unit": 0.86}, "list_of_orders": [{"order": "the ground state's order (spins opposed in all of the Ti1–Ti2 pairs at 2.81 Å, none of the Ti1–Ti1 pairs at 3.30 Å, none of the Ti2–Ti2 pairs at 3.30 Å and none at 8.77 Å)", "energy_meV_per_magnetic_atom": 0}, {"order": "spins opposed in all of the Ti1–Ti2 pairs at 2.81 Å, none of the Ti1–Ti1 pairs at 3.30 Å, none of the Ti2–Ti2 pairs at 3.30 Å and all at 8.77 Å", "energy_meV_per_magnetic_atom": 4.9}, {"order": "spins opposed in all of the Ti1–Ti2 pairs at 2.81 Å, all of the Ti1–Ti1 pairs at 3.30 Å, all of the Ti2–Ti2 pairs at 3.30 Å and none at 8.77 Å (0.4 μB on Ti)", "energy_meV_per_magnetic_atom": 24}]}, "structure": {"cell": {"a": 3.303, "c": 14.402}, "sites": [["Ti", "1a", 0, 0, 0], ["Ti", "2g", 0, 0, 0.1954], ["Ti", "2g", 0, 0, 0.3984], ["W", "1d", 0.5, 0.5, 0.5], ["Ga", "2h", 0.5, 0.5, 0.0976], ["Ga", "2h", 0.5, 0.5, 0.2998]], "relaxed_in": "r²SCAN", "starting_structure": "a calculated one from the Alexandria database"}, "ground_state": {"method": "r²SCAN", "program": "dft", "energy_above_hull_meV_per_atom": 74}, "notes_on_the_results": {"notes": ["By their coarse meshes of k-points, the list's energies can be several meV off.", "The polarisation is averaged over about 0.1 eV, and is negative since it favours the minority spin.", "Spins are opposed in all of the Ti1–Ti2 pairs at 2.81 Å and in none of the Ti1–Ti1 pairs at 3.30 Å.", "This is the lowest state found from 15 collinear starts. The list's distances and energies, per magnetic atom, are from rougher runs with fewer k-points, on the structure relaxed from parallel spins. Some spins of a parallel start turned over by themselves, so there is no relaxed parallel state to compare with. The list leaves out further states, from +24 up. The atoms that count as magnetic here are 3/5 of the Ti."]}}